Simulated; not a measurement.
{"property": "binding of a point defect to a dislocation", "host": "GaP", "host_structure": "zinc-blende", "dislocation": "30° Shockley partial", "burgers_vector": "1/6⟨112⟩, 2.23 Å long", "line": "⟨110⟩", "glide_plane": "{111}", "core": "P core", "form": "glide set, with its core atoms paired along the line", "defect": "Te in place of P", "series": ["Substitutes for P, and its vacancy, at the 30° Shockley partial (P core) in GaP, by defect", "Te in place of P at the dislocations of GaP, by dislocation"], "definition": "The defect's energy in the perfect crystal less that at its best place found at the core, each over the same cell without it, so that a positive value means attraction. The defect is defined by the atoms added and removed, and may take any shape. The main value has the Fermi level at the middle of each method's own gap, and on each side the charge that HSE06 makes stable there, among those found. The cores' own bands keep their filling.", "cell": "A periodic cell of 576 atoms, 15.4 Å long along the line, has two straight dislocations of opposite sign, joined by a ribbon of intrinsic stacking fault. Each lies 19 Å from the nearest other, and the cell was strained to cancel its mean stress, except along the line. The two cores are chemically unlike, and can carry opposite charges, which shifts each one's electrostatic potential. One dislocation takes the defect.", "method": "Plane-wave PAW DFT in our DFT code, at 0 K, with no vibrations or spin–orbit coupling. Every run has a cutoff of 330 eV (the middle of its fade, and below the program's default for many elements) and Gaussian smearing of 0.01 eV. r²SCAN relaxed the structures, at its own lattice. The values in HSE06 and a dielectric-dependent r²SCAN hybrid (10.7% exact exchange, which is 1/ε∞ in r²SCAN) are single points on those. Each supercell's energy follows our DFT code's search for lower electronic states, magnetic ones included. The reference is a perfect supercell of 576 atoms with the same length along the line. Forces are under 0.02 eV/Å, at the k-point (¼, ¼, ¼). Charged cells have Kumagai and Oba's correction, with r²SCAN's static permittivity (a mean of 11.4), and the two cells are aligned by the potential at the atoms farthest from the cores. A charge counts only where our own test finds its carriers bound to the defect, and not spread through the cell or along a core. A carrier that only a hybrid's own relaxation would trap is missed.", "search": "At the core the learned potential PET-MAD made 62 relaxations, from unlike sites and from random leaps. At each charge of the main search another learned potential relaxed 42 starts. DFT relaxed 34 structures: the lowest of those and some sites picked for their strain or bonding, and at other charges its own lowest and some with a bond opened. The perfect crystal was searched likewise, with 5 in DFT.", "known_errors": "This kind of calculation missed its small check against measurements. In Si, r²SCAN binds neutral O 44% and neutral B 90% more strongly than measured, and neutral Au 53% more weakly, though measurements average over sites. A weaker check of sites, mostly against images of nitride alloys, passed with 9 of 10: in eight cases in GaN, AlN and diamond (four from one experiment) r²SCAN puts the solute on the observed side of the core, as its size alone would, and in GaN it picks the dislocation that gathers more Al, but not the one that gathers more Mg. Binding energies in other hosts, and the charge levels, are unchecked. In 15 repeats, a cell with 1.8 times the atoms changed r²SCAN's binding by 0.025 eV (3%) on average, and by up to 0.08 eV (20%) for a charged dopant in GaAs. In 5, a longer line changed it by 0.016 eV (1%) on average. In 29 random cases, two searches from different seeds, one twice as wide and neither with exchanges of atoms, gave main values within 0.05 eV in 25. For a vacancy and an interstitial in SiC they differed by 0.6 and 0.7 eV (19 and 66%). In 6 cases the energy at some charge differed by over 0.1 eV, so the other charges and the levels are less sure. On 67 bindings in 14 semiconductors, r²SCAN in VASP differed by 0.024 eV (2%) on average, and at most by 0.18 eV (43%), for Cu in InP. That leaves out five in which VASP ended in another spin state, and those in which it gave no value. In 58 tests of r²SCAN, PBEsol and RPBE on small cells, these settings gave forces within 0.5% of those at 600 eV with the default cores.", "doubts": ["A charged defect's binding here includes the electrostatic potential of a charged line, which depends on the distance to the other core, and in a real crystal on its screening.", "Some of these results are doubtful; see the notes after them."], "charge": {"at_the_core": -1, "in_the_perfect_crystal": 1}, "binding_energy_eV": {"r²SCAN": 0.84, "HSE06": 0.59, "dielectric-dependent r²SCAN hybrid": 0.77}, "agreement": "All find attraction. They span 0.25 eV, or 34% of their mean size.", "by_charge": {"+1": {"r²SCAN at the core": "4 Ga at 2.67–2.72 Å, 0.0 μB", "r²SCAN in the perfect crystal": "4 Ga at 2.64–2.65 Å, 0.0 μB", "binding_eV": {"r²SCAN": 0.15, "HSE06": 0.13}}, "0": {"r²SCAN at the core": "3 Ga at 2.56–2.60 Å, 1.0 μB", "r²SCAN in the perfect crystal": "leaves electrons in a band"}, "−1": {"r²SCAN at the core": "3 Ga at 2.55–2.60 Å, 0.0 μB", "r²SCAN in the perfect crystal": "3 Ga at 2.61 Å, 0.0 μB, and metastable, as freeing carriers to a band gains 0.31 eV"}, "−2": {"r²SCAN at the core": "3 Ga + 1 P at 2.56–3.13 Å, 1.0 μB, but not stable while the clean core is neutral, so the core itself may hold these carriers", "r²SCAN in the perfect crystal": "not calculated"}, "−3": {"r²SCAN at the core": "3 Ga + 1 P at 2.55–3.12 Å, 0.0 μB, but not stable while the clean core is neutral, so the core itself may hold these carriers", "r²SCAN in the perfect crystal": "not calculated"}}, "charge_levels": {"about": "Transitions between the charges that count, in eV above the perfect crystal's valence edge, so with no shallow, hydrogen-like ones. HSE06 has only the charges that r²SCAN makes stable, or nearly so, in or near its gap, at the core or in the crystal. The core's are given only within the window in which the clean core stays neutral, as judged by the clean array's bands and by opening a bond to trap two carriers.", "r²SCAN": {"crystal's_gap": 1.85, "in_the_perfect_crystal": "none found", "window": [0.29, 1.0], "at_the_core": {"+1/−1": 0.58}, "binding_eV_with_the_Fermi_level_at_the_window's_ends": [0.15, 0.99]}, "HSE06": {"crystal's_gap": 2.23, "in_the_perfect_crystal": "none found", "window": [0.36, 1.34], "at_the_core": {"+1/−1": 0.89}, "binding_eV_with_the_Fermi_level_at_the_window's_ends": [0.13, 1.03]}}, "by_place": {"about": "r²SCAN's binding at each unlike place that it relaxed, with the charge +1 there and in the perfect crystal. It leaves out 1 where the defect didn't hold that charge or the other dislocation changed, which may be lower.", "columns": ["x from the core's middle (Å)", "y", "the clean site's volume (% over the crystal's)", "nearest atoms", "binding (eV)"], "rows": [[-1.8, 2.5, 6.4, "4 Ga at 2.67–2.72 Å", 0.15], [-1.9, 2.6, 4.1, "4 Ga at 2.65–2.74 Å", 0.12], [1.6, 2.5, 4.9, "4 Ga at 2.61–2.77 Å", 0.06], [9.4, 8.8, 0.0, "4 Ga at 2.64–2.65 Å", 0.0, "between the dislocations"], [1.0, -4.0, -5.2, "4 Ga at 2.59–2.63 Å", -0.42], [-0.2, -0.7, 0.5, "1 P + 3 Ga at 2.55–2.76 Å", -0.43], [-0.2, -0.8, 1.3, "1 P + 3 Ga at 2.55–2.76 Å", -0.44]]}, "structures_in_r²SCAN": {"about": "Of the main states. Atoms are given in Å from the guest, with z along the line, and at the core y normal to {111}. The crystal's nearest neighbours are 2.36 Å apart. A Löwdin charge depends on its basis, and suits only a comparison of the two places.", "clean_core": {"period_ang": 7.71, "in_7.71_ang_of_line": {"rings_of_3_4_5_or_7_atoms": {"5": 3}, "atoms_without_their_four_usual_neighbours": {"P bonded to 3 Ga and 1 P": 2}}, "shortest_and_longest_bonds_ang": {"Ga–P": [2.31, 2.46], "P–P": [2.26, 2.26]}, "least_and_greatest_bond_angle_deg": [90, 126]}, "at_the_core": {"ang_from_the_core's_middle": 0.7, "side": "the extra half-plane's (compressed)", "clean_site's_Voronoi_volume_percent_over_the_crystal's": 0.5, "clean_site's_neighbours": {"Ga": 3, "P": 1}, "electron's_potential_energy_at_the_clean_site_over_the_far_atoms'_eV": -0.71, "nearest_atoms": "3 Ga at 2.55–2.60 Å", "ang_off_its_site": 0.14, "host_atoms_that_moved_over_0.3_bonds": 2, "Lowdin_charge_e": 0.17, "moment_added_to_the_cell_muB": 0.0, "charge_correction_eV": 0.07, "atoms": ["Te 0.00 0.00 0.00", "Ga -2.32 1.01 -0.31", "Ga -0.05 -2.51 -0.68", "Ga 2.15 0.95 -1.11", "P 3.18 0.10 0.90", "P 1.07 -3.14 1.26", "Ga 1.97 0.84 2.85", "P -3.25 0.11 1.64", "P -1.80 3.29 0.04", "P -2.28 -3.12 -0.52", "P -0.06 -0.10 3.92", "P -3.18 0.11 -2.32", "P 1.76 3.24 -1.50", "Ga 0.53 3.94 0.36", "Ga -0.05 -2.40 3.24", "Ga 3.25 -2.27 1.01", "P 1.02 -3.06 -2.70"]}, "in_the_perfect_crystal": {"nearest_atoms": "4 Ga at 2.64–2.65 Å", "ang_off_its_site": 0.0, "host_atoms_that_moved_over_0.3_bonds": 0, "Lowdin_charge_e": 0.32, "moment_added_to_the_cell_muB": 0.0, "charge_correction_eV": 0.07, "atoms": ["Te 0.00 0.00 0.00", "Ga -1.25 0.88 2.15", "Ga -1.25 0.88 -2.15", "Ga 2.49 0.88 0.00", "Ga 0.00 -2.65 0.00", "P 0.01 -0.01 3.90", "P 0.01 -0.01 -3.90", "P 3.39 -0.01 1.96", "P 3.39 0.00 -1.96", "P 1.13 -3.19 1.96", "P 1.13 -3.19 -1.96", "P 2.25 3.20 0.00", "P -2.27 -3.19 0.00", "P -3.39 0.00 -1.95", "P -3.40 0.00 1.95", "P -1.13 3.20 1.95", "P -1.13 3.20 -1.95"]}}, "notes_on_the_results": {"doubts": ["Atoms over two bonds from the defect moved by up to 1.6 Å, so the core has shifted or been rebuilt, and the value holds for one defect in each 15 Å of line."]}, "run_times": ["r²SCAN relaxation of the host alone in the dipole's cell, with a search for lower electronic states, in our DFT code (576 atoms): 46 s on one H200.", "a search of a defect's sites and shapes, with the learned potential PET-MAD, 2 runs (576 atoms): 137 to 188 s each on 16 vCPUs (Intel Xeon).", "r²SCAN relaxation of the defect in the dipole's cell, with a search for lower electronic states, in our DFT code, 34 runs (576 atoms): 45 to 213 s each on one H100.", "relaxations with a learned potential, and not DFT, 9 runs (576 atoms): 3 to 16 s each on one shared H100.", "r²SCAN relaxation of the host after the guest has left, in the dipole's cell, with a search for lower electronic states, in our DFT code, 7 runs (576 atoms): 47 to 70 s each on one H100.", "HSE06 single point of the defect in the dipole's cell, with a search for lower electronic states, in our DFT code, 3 runs (576 atoms): 102 to 107 s each on one H100.", "HSE06 single point of the host alone in the dipole's cell, with a search for lower electronic states, in our DFT code (576 atoms): 86 s on one H100.", "r²SCAN relaxation of carriers that the clean core traps, in the dipole's cell, with a search for lower electronic states, in our DFT code, 2 runs (576 atoms): 45 to 58 s each on one H200.", "HSE06 single point of carriers that the clean core traps, in the dipole's cell, with a search for lower electronic states, in our DFT code (576 atoms): 82 s on one H200.", "dielectric-dependent r²SCAN hybrid single point of the defect in the dipole's cell, with a search for lower electronic states, in our DFT code (576 atoms): 131 s on one H100.", "dielectric-dependent r²SCAN hybrid single point of the host alone in the dipole's cell, with a search for lower electronic states, in our DFT code (576 atoms): 116 s on one H200.", "r²SCAN relaxation of the host alone in the perfect supercell, with a search for lower electronic states, in our DFT code (576 atoms): 35 s on one H200.", "r²SCAN relaxation of the defect in the perfect supercell, with a search for lower electronic states, in our DFT code, 5 runs (576 atoms): 46 to 121 s each on one H100.", "HSE06 single point of the defect in the perfect supercell, with a search for lower electronic states, in our DFT code, 2 runs (576 atoms): 105 to 114 s each on one H100.", "HSE06 single point of the host alone in the perfect supercell, with a search for lower electronic states, in our DFT code (576 atoms): 79 s on one H200.", "dielectric-dependent r²SCAN hybrid single point of the defect in the perfect supercell, with a search for lower electronic states, in our DFT code (576 atoms): 134 s on one H100.", "dielectric-dependent r²SCAN hybrid single point of the host alone in the perfect supercell, with a search for lower electronic states, in our DFT code (576 atoms): 112 s on one H200."]}